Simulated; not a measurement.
{"formula": "Rb2Pb2Te3", "space_group": "C2/c", "property": "relaxed structure and formation energy", "method": {"name": "r²SCAN+rVV10", "program": "dft", "known_error": "On compounds with a large volume per atom in our tests, it missed measured formation enthalpies by 0.06 eV per atom and volumes by 1.7% on average. Its competing phases and elements may have used any of our builds. Put on one zero, their energies agreed within 0.13 meV per atom in nine of ten, but about one magnetic run in fifty ended in another state."}, "notes": ["The values with spin–orbit coupling rest on a further run, with no atom moved. All the others leave it out. In our tests on four compounds of Pb, formation energies lay 0.12 eV per atom below measured enthalpies on average without the coupling, and 0.03 below with it.", "The hull is built from a list of measured and predicted phases of these elements, in the same method. Most of those were relaxed by a learned potential and then loosely by DFT, which in a few left the potential's cell as it was.", "Without spin–orbit coupling, which lowers free atoms of Tl, Pb, Bi and Po, the cohesive energy is too high.", "A label such as Te1 counts that element's sites, in the structure's order.", "The formation energy is relative to bcc Rb, fcc Pb and trigonal Te.", "Our list of phases has no other structure of this formula, so none was compared.", "Its two gaps alone don't show whether spin–orbit coupling has inverted the bands.", "Without spin–orbit coupling, the gap in r²SCAN+rVV10 of a compound of Pb, Bi or Po can be far wider than the real one, as it is in PbTe and Bi₂Te₃.", "With spin–orbit coupling a gap in r²SCAN+rVV10 is usually too narrow, unless the bands are inverted, so it needn't be nearer the real one than the gap without."], "structure": {"cell": {"a": 14.012, "b": 10.02, "c": 8.371, "beta": 105.58}, "sites": [["Rb", "8f", 0.0872, 0.2052, 0.0354], ["Pb", "8f", 0.1753, 0.4235, 0.5604], ["Te", "4e", 0, 0.4878, 0.25], ["Te", "8f", 0.1778, 0.1326, 0.6708]], "relaxed_in": "r²SCAN+rVV10", "before_relaxation": {"source": "a calculated one from the Open Quantum Materials Database", "space_group": "C2/c", "cell": {"a": 14.242, "b": 10.033, "c": 8.425, "beta": 105.04}, "sites": [["Rb", "8f", 0.0827, 0.2021, 0.0293], ["Pb", "8f", 0.1746, 0.4224, 0.5614], ["Te", "4e", 0, 0.4871, 0.25], ["Te", "8f", 0.183, 0.1288, 0.6782]]}}, "values": {"formation_energy_eV_per_atom": -0.802, "energy_above_hull_meV_per_atom": 7, "cohesive_energy_eV_per_atom": 3.0, "band_gap_eV": 0.87, "gap_is_direct": false, "least_direct_gap_eV": 0.93, "density_g_per_cm3": 5.68, "volume_Å3_per_atom": 40.43, "magnetic_order": "none", "formation_energy_with_spin_orbit_eV_per_atom": -0.761, "band_gap_with_spin_orbit_eV": 0.46, "least_direct_gap_with_spin_orbit_eV": 0.5, "dimensions_of_bonding": 3, "is_polar": false, "nearest_neighbours_Å": {"Pb–Te": 3.05, "Rb–Te": 3.68}, "neighbours": {"Rb": "6 Te at 3.68 to 3.90 Å and 1 Pb at 3.91 Å", "Pb": "5 Te at 3.05 to 3.38 Å and 1 Rb at 3.91 Å [PbTe₅ trigonal bipyramid]", "Te1": "4 Pb (2 at 3.13 and 2 at 3.38 Å) and 4 Rb (2 at 3.73 and 2 at 3.89 Å)", "Te2": "3 Pb (1 at 3.05, 1 at 3.23 and 1 at 3.35 Å) and 4 Rb (2 at 3.68, 1 at 3.72 and 1 at 3.90 Å)"}, "lowest_mixture_of_other_formulas": [{"formula": "Rb6PbTe4", "space_group": "P6_3mc", "share_of_atoms": 0.524, "formation_energy_eV_per_atom": -1.098, "structure_is_by_analogy": true}, {"formula": "PbTe", "space_group": "Fm-3m", "share_of_atoms": 0.476, "formation_energy_eV_per_atom": -0.489, "structure_is_from": "the Materials Project"}], "energy_above_that_mixture_meV_per_atom": 7}, "notes_on_the_results": {"notes": ["DFT reaches this structure both by itself and after a learned potential has taken the relaxation's first steps. No distortion of lower symmetry was looked for, except any that an order of spins or orbitals brings, so the crystal may be unstable against one.", "Through its 5 Te, Pb shares edges with 4 Pb, and corners with 4 Pb (Pb–Te–Pb 139 to 156°). That count leaves out Rb.", "No moments survive from a start with parallel spins.", "The band gap is indirect, from Γ to a point near k = (0.44, 0.15, −0.11). At their nearest, the two edges' k-points lie 0.22 Å⁻¹ apart. The least direct gap lies at Γ. Here k is in the reciprocal axes of the conventional cell."]}, "run_times": {"relaxation_and_ground_state": ["The learned potential PET-MAD, first guess at the structure, which DFT may not use (14 atoms): 7 s on 4 vCPUs (Intel Xeon).", "r²SCAN+rVV10 single point, 2 runs (14 atoms, 18 k-points, spin-polarised): 3 s each on one H100 GPU.", "r²SCAN+rVV10 single point (14 atoms, 24 k-points): 10 s on 4 vCPUs (Intel Xeon 6975P-C).", "r²SCAN+rVV10 relaxation, 2 runs (14 atoms): 3 s (72 k-points, 2 steps) and 5 s (18 k-points, 9 steps) on one H100 GPU.", "r²SCAN+rVV10 relaxation (14 atoms, 30 k-points, 8 steps): 16 s on 16 vCPUs (Intel Xeon).", "r²SCAN+rVV10 relaxation (14 atoms, 18 k-points, 5 steps): 17 s on 4 vCPUs (AMD EPYC 9R45).", "r²SCAN+rVV10 single point with band energies, 3 runs (14 atoms, 48 k-points): from 9 s (bands at 17 k-points) to 19 s (bands at 106 k-points) on 16 vCPUs (Intel Xeon), summing to 39 s.", "r²SCAN+rVV10+SOC single point with band energies, 2 runs (14 atoms, 24 k-points): 20 s (with a search for the band edges over many further k-points) and 21 s (bands at 12 k-points) on 16 vCPUs (Intel Xeon).", "Together these used 28 vCPU-minutes and 14 s of an H100."]}}